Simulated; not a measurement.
{"formula": "Bi4(P2Se6)3", "space_group": "P-1", "property": "point defect", "of": {"defect": "N on Se's site", "site": ["Se", "2i", 0.3009, 0.1887, 0.244]}, "method": {"name": "HSE06 supercell at one k-point, with the atoms held where r²SCAN+rVV10 left them after a search in PBEsol, and corrected for its size", "program": "VASP 6.6.1, with our DFT code for the band gap and the permittivities, and pydefect 0.10.1 for the correction", "known_error": "Only two deep acceptors' levels were checked, which were 0.06 and 0.13 eV deeper than measured; it binds localised holes less deeply than our study in r²SCAN, by up to 2 eV in the widest gaps."}, "notes": ["The remaining notes are on the crystal's structure and ground state.", "Without spin–orbit coupling, the gap in r²SCAN+rVV10 of a compound of Pb, Bi or Po can be far wider than the real one, as it is in PbTe and Bi₂Te₃.", "With spin–orbit coupling a gap in r²SCAN+rVV10 is usually too narrow, so it needn't be nearer the real one than the gap without."], "caution": "Some of these results are doubtful; see the notes after them.", "values": {"host_band_gap_eV": 2.04, "stable_charges": null, "transition_levels": [{"charges": "+3/0", "above_valence_band_eV": null, "below_conduction_band_eV": null}, {"charges": "0/-1", "above_valence_band_eV": null, "below_conduction_band_eV": null}]}, "structure": {"cell": {"a": 6.796, "b": 12.261, "c": 17.899, "alpha": 93.81, "beta": 90.43, "gamma": 91.58}, "sites": [["Bi", "2i", 0.0211, 0.1001, 0.1128], ["Bi", "2i", 0.0664, 0.4673, 0.8108], ["Bi", "2i", 0.4317, 0.9721, 0.3103], ["Bi", "2i", 0.4704, 0.6053, 0.6158], ["P", "2i", 0.0525, 0.1647, 0.7716], ["P", "2i", 0.0611, 0.4894, 0.4423], ["P", "2i", 0.0732, 0.8248, 0.113], ["P", "2i", 0.4278, 0.4131, 0.1512], ["P", "2i", 0.4308, 0.0792, 0.4872], ["P", "2i", 0.4523, 0.7468, 0.8197], ["Se", "2i", 0.1168, 0.9888, 0.7494], ["Se", "2i", 0.1203, 0.3179, 0.4193], ["Se", "2i", 0.1432, 0.6553, 0.0835], ["Se", "2i", 0.155, 0.3782, 0.0861], ["Se", "2i", 0.1593, 0.4362, 0.6271], ["Se", "2i", 0.1725, 0.7771, 0.3009], ["Se", "2i", 0.1651, 0.0294, 0.4216], ["Se", "2i", 0.1677, 0.1043, 0.9519], ["Se", "2i", 0.1986, 0.7008, 0.7463], ["Se", "2i", 0.3009, 0.1887, 0.244], ["Se", "2i", 0.3144, 0.2706, 0.779], ["Se", "2i", 0.3273, 0.9396, 0.114], ["Se", "2i", 0.3344, 0.5949, 0.446], ["Se", "2i", 0.3514, 0.8501, 0.5869], ["Se", "2i", 0.3552, 0.5102, 0.9203], ["Se", "2i", 0.3643, 0.1668, 0.5938], ["Se", "2i", 0.3753, 0.5095, 0.258], ["Se", "2i", 0.3886, 0.8322, 0.9267]], "relaxed_in": "r²SCAN+rVV10", "starting_structure": "a measured one from the Crystallography Open Database"}, "ground_state": {"method": "r²SCAN+rVV10", "program": "our DFT code", "energy_above_hull_meV_per_atom": 0, "magnetic_order": "none"}, "notes_on_the_results": {"notes": ["Charges from +3 to −1 were calculated, in a supercell of 112 atoms whose images lie 13.6 Å apart. There, at one mean-value k-point, away from Γ, VASP relaxed 18 defect structures with PBEsol, and then, with r²SCAN+rVV10, the best at each charge that the defect held. A relaxation stops, often at its first step in the second functional, once it is predicted to gain under 4 meV more in the first or 8 meV in the second, and that gain is counted. One that runs out of steps may have up to 50 meV left. The size correction (after Kumagai and Oba) uses a static permittivity of 22 to 40 by axis. Of three sites it is on the one that is lowest at a charge of −1, by 0.11 and 0.22 eV in PBEsol. Its other charges were started only there, and on another site its levels may differ. Of the 18 sites that Se has, only three were calculated.", "VASP then ran HSE06 on three of the defect's structures and on the perfect cell, with the atoms held. Those are the states that were stable in r²SCAN or might become so, and the hybrid hasn't tested any other charge. The valence-band top is the perfect cell's highest level, moved by r²SCAN's step from its k-point to the true top, and the gap of 2.0 eV is HSE06's by our DFT code. These values leave out spin–orbit coupling, which narrows the ground state's gap by 0.39 eV.", "As the Fermi level rises through the gap, the defect's charge seems to go from +3 to 0, then −1. (+3/0) isn't settled: at a charge of 0, the study in r²SCAN, with self-interaction taken out, traps its hole, and the hybrid binds it less than that study does, and by under 0.6 eV if at all, on a structure from that study. The charge of +3 may not be stable at all, since the state at a charge of 0 may lie lower. (0/−1) isn't settled: at a charge of 0, the study in r²SCAN, with self-interaction taken out, traps its hole, and the hybrid binds it less than that study does, and by under 0.6 eV if at all, on a structure from that study.", "Counting from the valence-band top, the study from r²SCAN+rVV10's energies, in the same gap, has (0/−1) at 0.33 eV. That study's energy at a charge of 0 isn't plain r²SCAN's, whose self-interaction tends to spread a carrier. The trapped hole's energy is taken from its orbital, as calculated in the same structure without that carrier.", "At a charge of −1, it has 1 P at 1.60 Å, where Se had 1 P at 2.19 Å, and lies 0.5 Å off the site. At a charge of +3, it has 2 Se at 1.85 to 1.89 Å, where Se had 1 P at 2.19 Å (of which 1 P is now 4.73 Å away), and lies 2.0 Å off the site, and one P atom has moved 1.1 Å away from the defect's site.", "With self-interaction taken out, the study in r²SCAN traps a hole 0.33 eV from the valence-band top, at a charge of 0. Methods can differ by half an eV or more on such a carrier, even on one structure.", "These further numbers aren't settled. A state at a charge of 0 isn't counted, since a carrier is bound less than in r²SCAN with its self-interaction taken out. If it is counted, then by HSE06's own states, at +3, 0 and −1, (+3/0) lies 0.05 eV above the valence-band top, and (0/−1) lies 0.22 eV above the valence-band top.", "At a charge of +3 it has moved so far that it is really an interstitial beside a vacancy. Only the nearest neighbours are listed, so longer bonds may be left out.", "No starting structure put a second hole into the first one's distortion, so a state with two may lie lower than any here, which would deepen its level or add one.", "Another form of this crystal is 1 meV per atom lower, so this one may be unstable to a distortion that this supercell can't hold.", "The remaining notes are on the crystal's structure and ground state.", "The ground state's band edges weren't searched for again with spin–orbit coupling, so its gap with that may be too wide."]}, "run_times": {"this_property": ["Our DFT code, r²SCAN single point, 2 runs (56 atoms): 22 s (6 k-points) and 65 s (30 k-points) on 16 vCPUs (AMD EPYC).", "Our DFT code, r²SCAN single point with band energies, 4 runs (56 atoms): from 45 s (18 k-points, bands at 4 k-points) to 2.5 min (6 k-points, bands at 70 k-points) on 16 vCPUs (AMD EPYC), summing to 6.3 min.", "Our DFT code, HSE06 single point with band energies (56 atoms, 4 k-points, bands at 3 k-points): 31 min on 32 vCPUs (AMD EPYC).", "Our DFT code, r²SCAN DFPT Γ-point phonons, permittivity and Born charges with their ground state (56 atoms, 12 k-points, further k-points of its own for the field's response): 33 min on 16 vCPUs (AMD EPYC).", "pydefect, finite-size charge corrections, 31 runs: 2 to 5 s each on 4 vCPUs, summing to 86 s.", "Its runs, timed or not, include those on the perfect crystal, and the semilocal search for the defect's structures."]}}